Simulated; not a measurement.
{"film": "TiSi", "face": "TiSi(210)", "precursor": "Ti(C6H6)2", "co_reactants": ["Si2Cl6", "H2"], "abbreviations": {"C6H6": "benzene, C6H6"}, "about": "A calculated cycle of thermal atomic layer deposition (ALD), in growth on one face of the film itself, so it says nothing of nucleation on another material. Its values are calculated, and use a measurement only where they say so. The precursor and the process may never have been tried, and volatility wasn't calculated. * marks an adsorbed species, (g) a gas and (s) a solid. Formulas show which atoms are joined, and no multiple bonds.", "caveat": "In rev-vdW-DF2's tests of this slab with Cl, CO and an adatom, a finer k-mesh than the energies' moved an energy of adsorption by up to 0.005 eV (0.3%), a wider cell (where the site was the same) by 0.006 eV (0.4%), and more held layers by 0.03 eV (1.6%), where the percentages are of those energies' mean size.", "series": ["Thermal ALD on TiSi(210) with Si2Cl6 and then H2, in which the metal's precursor changes", "Thermal ALD on TiSi(210) from Ti(C6H6)2, in which the co-reactant changes", "Thermal ALD from Ti(C6H6)2 and Si2Cl6 and then H2, in which the film or its face changes"], "conditions": "Ti(C6H6)2 at 10 Pa for 2 s, then Si2Cl6 at 100 Pa for 10 s, then H2 at 100 Pa for 10 s, each followed by 5 s in vacuum.", "method": {"slab": "The slab was cut from the crystal at rev-vdW-DF2's lattice (a = 6.520, b = 3.632, c = 4.994 Å), and is 8.2 Å thick, with its lowest 56% of atoms held and Si outermost. In rev-vdW-DF2 it had the lowest surface energy of 38 endings of 9 low-index faces that aren't polar, each in its smallest cell, at chemical potentials midway between those of the film's equilibria with its two neighbouring solids.", "dft": "Plane-wave PAW DFT in our DFT code. Each adsorbed fragment and each step was calculated alone on a slab about 11 to 14 Å wide. Learned potentials proposed poses and paths, and rev-vdW-DF2 gave the structures and the adsorbates' harmonic vibrations. r²SCAN+rVV10, optB88-vdW and RPBE are single points on those. optB88-vdW is close kin to rev-vdW-DF2, so their agreement shows little. RPBE has no dispersion, and can leave a molecule unbound on those structures, which acts as a false barrier to its landing, so its kinetics means little for bulky precursors.", "network": "The steps were listed by rule: the loss of each ligand, the scissions of small fragments, chosen transfers of H and of ligands, and the ways to volatile products. A step outside that list may be faster. A metal complex or silane that any of our cycles doses is taken only in the pose in which it lands, even where a step makes it on the face. Some have a form that is lower by 0.2 to about 2 eV, so such a step can be far too slow. A larger ligand breaks down only by the one or two routes that a rough search with the learned potential PET-MAD found easiest, and takes H in one order. That choice matters: for one Ru precursor, adding other cycles' carbon fragments cut the growth 7 to 600 times, and the precursor's own deposition thousands of times.", "rates": "Harmonic transition-state theory, on the adsorbates' own modes less a saddle's lowest, with those under 50 cm⁻¹ raised to that, and ideal gases with their full entropy. There's no tunnelling, and equivalent paths count once. Diffusion and a molecule's landing in its adsorbed state are assumed to have no barrier. An atom joins or leaves a solid, with no barrier, as a bare adatom. On a flat face a lone one usually lies well above the solid, so the last ligand may leave more easily at a real step or island. A metal atom can also do so with one of the face's O, as at a kink, and in a further run with one halogen. Either can give etching, which may or may not be real. Where DFT's layers of a compound film's own elements, or of Al or Zn, gather into islands, atoms also pass straight between those and the solids, which can speed etching as well as growth, though a step's values are a lone adatom's. Other atoms first have to leave theirs.", "simulation": "Our own mean-field rate equations, with 15 sites a nm² and nothing fitted to measurements, ran from the clean face for up to 100 cycles. Residues can go on building up for thousands, so even a growth that isn't marked as still changing may later fall, or stop. By-products never return, one with a metal, Si or B but no C or H leaves no faster than its vapour pressure in that functional allows (where it isn't also a reactant, and the calculated solids and 100 Pa of O2 can make it up; RPBE's is often many powers of ten above the others', and can give false etching), and the face keeps its structure. In a cycle, residues stay on top and block the face, and a solid that their chemical potentials favour is only noted. The precursor was also run by itself, on the steps that all its cycles on this face share, and once more with its metal's carbides, nitrides, oxides and phosphides free to grow and one atomic layer of the film within reach. Any carbon of its own can also become graphite, with no barrier, in a third such run, and in no other. In those three its own O, and its N except on a nitride, are crowded as its other fragments are. No other solid has a surface of its own, so the model can miss the growth of an oxide that ends a real window. The cycles ended sooner only where they repeated exactly, or were very slow to integrate. Any others are marked as still changing if their deposit varied by over 5% plus 0.005 atoms a nm² in the last 30, unless they swing. A swing's mean can depend on the time steps. The metal and each calculated compound of the film's two elements can grow, with no barrier to nucleation or to mixing, though a bare metal atom reaches a compound only through its pure solid, and one atomic layer of the earlier film can react in each cycle, or in the whole of a reactant's run by itself. Many windows rest on that depth. Si or B that nothing takes up stays adsorbed, so its dose limits itself by assumption. Bare foreign adatoms that are under 1e-20 a site name no solid, unless the face also holds islands of them, or bare carbon chains.", "crowding": "A fragment's binding weakens as in DFT's layers of it, or of one with the same two or more atoms other than H, and steeply beyond the densest, which a small cell can make too sharp for a large ligand. Any other, and NH3, is raised by the layer's spreading pressure times its van der Waals footprint, and if it's volatile by at most its binding. Any attraction in DFT's layers is left out, unless single atoms gather into islands. A gas with a calculated vapour pressure counts as volatile above 1e-4 Pa, a sharp switch that can itself start or stop the growth. Only this cycle's own layers lend their curves, so another cycle on this face may crowd the same fragment differently. A molecule that may lie on top of the layer takes almost no room, so one that evaporates slowly can pile up past a layer. A metal complex's saddle is raised as its reactants are, and any other by the mean of its two sides. There are no hydrogen bonds between unlike species, so NH3 and H2O are hindered too much. In 5678 of our rev-vdW-DF2 calculations of a fragment or a saddle in a layer of another, made after this rule was chosen, the mean rise was 0.52 eV, and 0.80 eV by this rule, whose mean error was 0.50 eV (77% of the rises' mean size). 40% of those layers were of O, CO, Cl or F, and 75% on pure metals. A full layer can jam, since a step's products need their whole size in it, which can give a false lack of growth. Growth can be very sensitive to those sizes: making one residue 7% smaller cut one cycle's a hundredfold, and giving fragments that differ only in H their own sizes, in place of one, moved some onsets by over 200 K, in several functionals alike. The model also assumes that H crowds only H, that bare metal atoms crowd only each other, that a co-reactant's own O, N, halogen, Si, B, Al or Zn species crowd only each other (but for O beside a halide or oxide precursor), and that all the rest crowd each other. In DFT's layers those groups do crowd each other. The assumption stands in for a real layer's defects and for reactions on top of it, so the groups' amounts can add up to more than a real face holds. One further run has a single group. Where a layer was calculated in two cells, and its lone fragment binds more strongly in the wider one than in the narrower, that gain is left out, as is any smaller repulsion."}, "checks_against_measurements": ["This model missed our pass mark against published processes (70% of each outcome right, and temperatures within 50 K, better than guessing their median and 75% in order). So did an earlier version, whose cases guided its changes. It ran at its own doses, on flat faces, and is fitted to no case, but wasn't built blind to any. Growth counted, self-limited or not, at any temperature that the paper tried, unless one foreign solid stayed favoured. The figures are rev-vdW-DF2's. Its new cases are too few for a pass. Of 6 processes that grew the metal, it grew it in 3, but all of those are just old cases with one more dose. In 6 that grew an oxide or a nitride, it grew no metal, but nothing else either. For 7 precursors, its temperatures of decomposition were a mean 219 K from the published ones (42% of the absolute temperature; +162 K with its sign), or 120 K (23%; +40 K) if their carbon can become graphite, against 85 K for guessing their median. Many of the published ones are only upper bounds, and one is disputed. On the old cases, which are no test of the changes, it grew the metal in 19 of the 24 that did (RPBE in 4, and rev-vdW-DF2 in 2 if every adsorbate crowds every other), and wrongly in 3 of the 11 that didn't. It was off by 78 K (16%; +58 K) in 18 lowest reported temperatures of growth, against 47 K for guessing, and by 267 K (50%; +255 K) in 8 of decomposition, or 126 K (24%; +37 K) with graphite, against 86 K. Temperatures outside 50 to 650 °C count as those ends, and without graphite 9 of the 15 precursors didn't decompose below 650 °C. Most of the processes that grew the metal burn the ligands of Ru, Rh or Ir, and none confirms the model's growth from a chloride, or of a silicide or an aluminide.", "The model also missed our pass mark on published processes for Co, Cu, Ni, Pt, W and four nitrides, with no silicide or aluminide among them. They were listed beforehand, but the model was then changed after runs on closely related cycles, and a few weren't calculated. In rev-vdW-DF2 it grew the metal in 13 of 15 that did (7 if every adsorbate crowds every other, and 4 in RPBE), though two of those were only a Cu precursor's own decomposition. The count stayed at 13 until more of nitrogen's steps were added, which made it 14, but that came after these results had been seen, so the gain is no test. It grew the metal in just 2 of 12 more that had been set aside as poorer tests. It grew a conducting nitride in 2 of 10 that did, and only from 450 °C. Of 28 that gave an oxide, another nitride or nothing, it wrongly grew the conductor in 11 (4 with that crowding), and nothing in 14. With O₂ or O₃ as the only co-reactant, all 12 processes of Co, Cu, Ni and W really gave oxides, but it gave the metal in 7. It was off by a mean 122 K (23% of the absolute temperature; +89 K with its sign) in 11 lowest reported temperatures of growth, most of all on the nitrides, against 79 K for guessing their median. In 11 temperatures of decomposition, many only bounds and none on Cu or Ni, it was off by 264 K (51%; +264 K), or 135 K (26%; +84 K) with graphite, against 66 K. Those figures count as 650 °C the 2 that didn't grow below that, and the 7 that didn't decompose (1 with graphite).", "Against the tabulated enthalpies of 26 whole reactions of 12 precursors (halides, carbonyls and RuO₄), for each molecule of precursor, the mean absolute error was 1.57 eV (47% of the mean size) in rev-vdW-DF2, 1.59 (47%) in r²SCAN+rVV10, 1.94 (57%) in optB88-vdW and 1.76 (52%) in RPBE. Every one was too far uphill in every method, so the methods' spread doesn't show this error. VASP repeated three of them in all but RPBE, and was a further 0.05 to 0.36 eV uphill (2% to 13% of the error). In rev-vdW-DF2, 93 differences between them of over 0.3 eV (5.1 on average) were 15% off, and 95% had the right sign. So rev-vdW-DF2 missed our pass mark (0.5 eV and 15%). For 3 that burn two precursors' ligands, the mean absolute error was 5.53 eV (8.9% of the mean size) in rev-vdW-DF2, 4.46 (7.1%) in r²SCAN+rVV10, 5.67 (9.1%) in optB88-vdW and 4.88 (7.8%) in RPBE. So rev-vdW-DF2 missed our pass mark (the same).", "Against 15 barriers of small molecules on Ru, Rh, Ir and NiAl, derived from measurements (three are those of functionals that match molecular beams, one of them RPBE), the mean absolute error was 0.41 eV (46% of the mean size) in rev-vdW-DF2, 0.50 (55%) in r²SCAN+rVV10, 0.35 (39%) in optB88-vdW and 0.16 (18%) in RPBE. On average rev-vdW-DF2 put the 7 from the gas 0.56 eV (77%) too low, the 5 splittings on the surface 0.29 eV (31%) too low and the 3 recombinations 0.28 eV (22%) too high. In rev-vdW-DF2, 29 differences between them of over 0.2 eV (0.87 on average) were 58% off, and 86% had the right sign. So rev-vdW-DF2 missed our pass mark (0.2 eV and 25%, with differences under 50% off and 85% right in sign). RPBE met it. Trends between faces are barely tested. No measured case had a halogen, a precursor or a large ligand, or was on Mo or a silicide.", "Against 9 binding energies of H, O and small molecules on Ru, Rh and Ir, derived from measurements, the mean absolute error was 0.33 eV (29% of the mean size) in rev-vdW-DF2, 0.49 (43%) in r²SCAN+rVV10, 0.33 (29%) in optB88-vdW and 0.29 (25%) in RPBE. In rev-vdW-DF2, all of them were too strong. RPBE's error is mostly that of NH₃ and two alkanes, which it binds too weakly or not at all. In rev-vdW-DF2, 7 differences between them of over 0.2 eV (0.61 on average) were 25% off, and 100% had the right sign. So rev-vdW-DF2 missed our pass mark (0.2 eV and 25%, with differences under 50% off and 85% right in sign). Trends between faces are barely tested. No measured case had a halogen, a precursor or a large ligand, or was on Mo or a compound."], "this_network": {"fragments": 77, "steps": {"with a saddle": 92, "with no saddle on their lowest proposed path": 1, "with an estimated top": 2, "dropped, since a fragment of theirs falls apart by itself": 1}, "layers": 13}, "how_steps_are_given": "Each functional's list is the reaction energy and the barrier (electronic, in eV), and log10 of the rate constant per second at 200, 300 and 400 °C. All are for the bare face, and count from reactants that lie apart, so crowding changes them. A rate is the constant times each reactant's coverage, and a landing's is for one site at its dose's pressure. The bonds and the prefactor are rev-vdW-DF2's, and the prefactor goes with the electronic barrier at 300 °C. The lists of fastest steps rank only scissions, chosen transfers and desorption, and not additions or most other reverse steps, which may be faster.", "cycle": {"simulation": "rev-vdW-DF2's at 400 °C", "outcome": "self-limited growth, with solid TiC favoured", "its last cycle's balance for each Ti atom, to two figures, without traces but with side reactions, which an endless supply of gas can make huge": "1.3 Ti(C6H6)2(g) + 13 Si2Cl6(g) + 15 H2(g) → 0.13 Ti5Si4(s) + 0.35 TiSi(s) + 0.33 TiCl4(g) + 2.4 C6H6(g) + 0.26 SiHCl3(g) + 26 SiCl2(g) + 0.28 C2H4(g) + 0.11 C2H2(g) + 0.84 CH4(g) + 27 HCl(g)", "route": "One closed route along that cycle's net flows, for one unit of Ti5Si4. Others run beside it, so its net reaction needn't be the balance.", "net": {"reaction": "5 Ti(C6H6)2(g) + 2 Si2Cl6(g) + 6 H2(g) → Ti5Si4(s) + 10 C6H6(g) + 12 HCl(g)", "electronic energy, and free energy at 200, 300 and 400 °C with each gas at 1 bar, in eV": {"rev-vdW-DF2": [2.06, -4.02, -5.29, -6.54], "r²SCAN+rVV10": [2.6, -3.47, -4.74, -5.99], "optB88-vdW": [2.67, -3.41, -4.68, -5.93], "RPBE": [-1.14, -7.22, -8.49, -9.74]}, "agreement": "The functionals agree on the sign at 300 °C, where they differ by up to 3.81 eV, or 66% of its mean size.", "by_other_methods": {"about": "Enthalpy at 298 K, partly from measurement. The gases and the solid's free atoms are in each method, in Gaussians, with rev-vdW-DF2's vibrations. The atoms condense by their elements' measured enthalpies of sublimation (CRC Handbook, 2000), and a compound forms from its elements in rev-vdW-DF2. It has no spin–orbit coupling, whose lowering of a heavy atom would put deposition further downhill. No rate or simulation uses it. Against the tabulated enthalpies of 12 reductions of gaseous halides and oxides by H₂, the mean absolute error was 0.46 eV (20% of the mean size) in ωB97M-V, 0.55 (23%) in ωB97M(2) and 0.35 (15%) in CCSD(T). So ωB97M-V missed our pass mark (0.5 eV and 15%). On the 26 reactions by which the slabs' methods were checked, the mean absolute error was 0.72 eV (21% of the mean size) in ωB97M-V, 0.85 (25%) in ωB97M(2) and 0.32 (9.4%) in CCSD(T). On the 3 that burn ligands, the mean absolute error was 1.68 eV (2.7% of the mean size) in ωB97M-V, 1.68 (2.7%) in ωB97M(2) and 0.32 (2.1%) in CCSD(T) (on the 1 that gave a value). No scored case had Rh or Ir.", "enthalpy_at_25_°C_eV": {"CCSD(T)": 1.9, "ωB97M-V": -2.58, "ωB97M(2)": 1.08}}}, "doses": [{"dose": "Ti(C6H6)2", "sum": "5 Ti(C6H6)2(g) → 5 Ti(cyclo[CCHCHCHCHCH])* + 5 CCHCHCHCC* + 10 H2(g)", "steps": [{"step": "Ti(C6H6)2(g) → Ti(C6H6)2*", "times": "5", "rev-vdW-DF2": [-1.03, 0.0, 3.8, 3.7, 3.7], "r²SCAN+rVV10": [-1.09, 0.0, 3.8, 3.7, 3.7], "optB88-vdW": [-1.11, 0.0, 3.8, 3.7, 3.7], "RPBE": [0.09, 0.09, -1.6, -1.2, -0.8]}, {"step": "Ti(C6H6)2* → Ti(cyclo[CCHCHCHCHCH])(C6H6)* + H*", "times": "5", "rev-vdW-DF2": [-0.67, 0.26, 10.1, 10.3, 10.4], "r²SCAN+rVV10": [-0.58, 0.38, 8.8, 9.3, 9.6], "optB88-vdW": [-0.49, 0.39, 8.6, 9.1, 9.4], "RPBE": [0.49, 1.09, 1.2, 3.0, 4.2], "bonds_at_the_saddle": "C–H 1.46 Å", "log10_prefactor": 12.6}, {"step": "Ti(cyclo[CCHCHCHCHCH])(C6H6)* → Ti(C6H6)* + cyclo[CCHCHCHCHCH]*", "times": "5", "rev-vdW-DF2": [0.04, 0.35, 8.5, 9.2, 9.6], "r²SCAN+rVV10": [-0.05, 0.35, 8.5, 9.1, 9.6], "optB88-vdW": [-0.07, 0.32, 8.7, 9.4, 9.8], "RPBE": [-0.43, 0.31, 8.8, 9.5, 9.9], "bonds_at_the_saddle": "Ti–C 3.23 Å", "log10_prefactor": 12.2}, {"step": "Ti(C6H6)* → Ti(cyclo[CCHCHCHCHCH])* + H*", "times": "5", "rev-vdW-DF2": [-0.08, 1.06, 2.8, 4.5, 5.7], "r²SCAN+rVV10": [-0.05, 1.14, 1.9, 3.8, 5.2], "optB88-vdW": [0.06, 1.11, 2.3, 4.1, 5.4], "RPBE": [0.33, 1.15, 1.8, 3.7, 5.1], "bonds_at_the_saddle": "C–H 1.71 Å", "log10_prefactor": 13.8}, {"step": "cyclo[CCHCHCHCHCH]* → cyclo[CCCHCHCHCH]* + H*", "times": "5", "rev-vdW-DF2": [0.36, 0.97, 4.4, 6.0, 7.1], "r²SCAN+rVV10": [0.41, 1.06, 3.4, 5.1, 6.4], "optB88-vdW": [0.44, 1.01, 4.0, 5.6, 6.7], "RPBE": [0.45, 0.95, 4.6, 6.1, 7.2], "bonds_at_the_saddle": "C–H 1.68 Å", "log10_prefactor": 14.4}, {"step": "cyclo[CCCHCHCHCH]* → CCHCHCHCHC*", "times": "5", "rev-vdW-DF2": [-0.08, 1.04, 2.7, 4.5, 5.8], "r²SCAN+rVV10": [-0.1, 1.18, 1.2, 3.3, 4.8], "optB88-vdW": [-0.04, 1.09, 2.2, 4.1, 5.4], "RPBE": [0.34, 1.28, 0.1, 2.4, 4.0], "bonds_at_the_saddle": "C–C 1.90 Å", "log10_prefactor": 13.6}, {"step": "CCHCHCHCHC* → CCHCHCHCC* + H*", "times": "5", "rev-vdW-DF2": [0.48, 1.33, 0.8, 3.0, 4.6], "r²SCAN+rVV10": [0.55, 1.43, -0.2, 2.2, 3.9], "optB88-vdW": [0.51, 1.41, 0.0, 2.3, 4.0], "RPBE": [0.61, 1.41, 0.0, 2.3, 4.0], "bonds_at_the_saddle": "C–H 1.63 Å", "log10_prefactor": 14.7}, {"step": "2 H* → H2*", "times": "10", "rev-vdW-DF2": [0.11, 0.74, 6.3, 7.6, 8.5], "r²SCAN+rVV10": [0.14, 0.79, 5.8, 7.2, 8.2], "optB88-vdW": [0.07, 0.74, 6.3, 7.6, 8.6], "RPBE": [-0.01, 0.69, 6.8, 8.0, 8.9], "bonds_at_the_saddle": "H–H 1.36 Å", "log10_prefactor": 14.1}, {"step": "H2* → H2(g)", "times": "10", "rev-vdW-DF2": [0.38, 0.38, 11.3, 11.9, 12.2], "r²SCAN+rVV10": [0.42, 0.42, 10.9, 11.5, 12.0], "optB88-vdW": [0.36, 0.36, 11.6, 12.1, 12.4], "RPBE": [0.17, 0.17, 13.0, 13.1, 13.1], "log10_prefactor": 15.2}]}, {"dose": "Si2Cl6", "sum": "4 Ti5Si4(s) + 2 Si2Cl6(g) → 20 TiSi(s) + 12 Cl*", "steps": [{"step": "Si2Cl6(g) → Si2Cl6*", "times": "2", "rev-vdW-DF2": [-0.99, 0.0, 4.7, 4.7, 4.6], "r²SCAN+rVV10": [-0.99, 0.0, 4.7, 4.7, 4.6], "optB88-vdW": [-1.11, 0.0, 4.7, 4.7, 4.6], "RPBE": [0.55, 0.55, -6.2, -4.9, -4.0]}, {"step": "Si2Cl6* → SiCl2SiCl3* + Cl*", "times": "2", "note": "Its top is the highest of several saddles.", "rev-vdW-DF2": [-1.82, 0.07, 11.7, 11.8, 11.9], "r²SCAN+rVV10": [-1.7, 0.18, 10.5, 10.8, 11.0], "optB88-vdW": [-1.79, 0.1, 11.4, 11.5, 11.6], "RPBE": [-1.58, 0.27, 9.5, 10.0, 10.4], "bonds_at_the_saddle": "Si–Cl 2.29 Å", "log10_prefactor": 12.4}, {"step": "SiCl2SiCl3* → SiCl3* + SiCl2*", "times": "2", "rev-vdW-DF2": [-0.59, 0.53, 6.8, 7.8, 8.5], "r²SCAN+rVV10": [-0.41, 0.63, 5.8, 6.9, 7.7], "optB88-vdW": [-0.5, 0.65, 5.6, 6.8, 7.6], "RPBE": [-0.27, 0.91, 2.9, 4.5, 5.7], "bonds_at_the_saddle": "Si–Si 3.47 Å", "log10_prefactor": 12.5}, {"step": "SiCl3* → SiCl2* + Cl*", "times": "2", "rev-vdW-DF2": [-0.13, 0.12, 11.6, 11.8, 12.0], "r²SCAN+rVV10": [-0.04, 0.17, 11.1, 11.4, 11.6], "optB88-vdW": [-0.14, 0.1, 11.8, 12.0, 12.1], "RPBE": [-0.04, 0.12, 11.6, 11.8, 12.0], "bonds_at_the_saddle": "Si–Cl 2.85 Å", "log10_prefactor": 12.9}, {"step": "SiCl2* → SiCl* + Cl*", "times": "4", "rev-vdW-DF2": [0.0, 0.14, 11.4, 11.7, 11.8], "r²SCAN+rVV10": [0.02, 0.24, 10.4, 10.8, 11.1], "optB88-vdW": [-0.06, 0.11, 11.8, 12.0, 12.1], "RPBE": [-0.08, 0.17, 11.1, 11.4, 11.6], "bonds_at_the_saddle": "Cl–Si 2.88 Å", "log10_prefactor": 12.9}, {"step": "SiCl* → Cl* + Si*", "times": "4", "rev-vdW-DF2": [-0.25, 0.12, 11.6, 11.8, 12.0], "r²SCAN+rVV10": [-0.33, 0.16, 11.2, 11.5, 11.7], "optB88-vdW": [-0.25, 0.14, 11.4, 11.7, 11.8], "RPBE": [-0.32, 0.16, 11.2, 11.5, 11.7], "bonds_at_the_saddle": "Si–Cl 2.63 Å", "log10_prefactor": 12.9}, {"step": "Ti5Si4(s) + Si* → 5 TiSi(s)", "times": "4", "reaction_energy_eV": {"rev-vdW-DF2": -0.77, "r²SCAN+rVV10": -0.93, "optB88-vdW": -0.72, "RPBE": -0.78}}]}, {"dose": "H2", "sum": "20 TiSi(s) + 5 Ti(cyclo[CCHCHCHCHCH])* + 5 CCHCHCHCC* + 16 H2(g) + 12 Cl* → 5 Ti5Si4(s) + 10 C6H6(g) + 12 HCl(g)", "steps": [{"step": "Ti(cyclo[CCHCHCHCHCH])* → Ti* + cyclo[CCHCHCHCHCH]*", "times": "5", "rev-vdW-DF2": [1.95, 2.17, -9.7, -5.6, -2.7], "r²SCAN+rVV10": [1.89, 2.15, -9.5, -5.4, -2.5], "optB88-vdW": [1.78, 1.98, -7.7, -4.0, -1.3], "RPBE": [1.75, 2.01, -8.0, -4.2, -1.5], "bonds_at_the_saddle": "Ti–C 3.07 Å", "log10_prefactor": 13.5}, {"step": "H2(g) → H2*", "times": "16", "rev-vdW-DF2": [-0.38, 0.0, 5.8, 5.7, 5.7], "r²SCAN+rVV10": [-0.42, 0.0, 5.8, 5.7, 5.7], "optB88-vdW": [-0.36, 0.0, 5.8, 5.7, 5.7], "RPBE": [-0.17, 0.0, 5.1, 5.0, 5.0]}, {"step": "5 TiSi(s) → Ti5Si4(s) + Si*", "times": "4", "reaction_energy_eV": {"rev-vdW-DF2": 0.77, "r²SCAN+rVV10": 0.93, "optB88-vdW": 0.72, "RPBE": 0.78}}, {"step": "H2* → 2 H*", "times": "16", "rev-vdW-DF2": [-0.11, 0.64, 7.4, 8.4, 9.1], "r²SCAN+rVV10": [-0.14, 0.65, 7.3, 8.3, 9.0], "optB88-vdW": [-0.07, 0.67, 7.1, 8.1, 8.8], "RPBE": [0.01, 0.71, 6.7, 7.8, 8.6], "bonds_at_the_saddle": "H–H 1.36 Å", "log10_prefactor": 14.0}, {"step": "CCHCHCHCC* + H* → CCHCHCHCHC*", "times": "5", "rev-vdW-DF2": [-0.48, 0.86, 4.6, 6.2, 7.2], "r²SCAN+rVV10": [-0.55, 0.88, 4.4, 6.0, 7.1], "optB88-vdW": [-0.51, 0.9, 4.1, 5.8, 6.9], "RPBE": [-0.61, 0.8, 5.2, 6.7, 7.7], "bonds_at_the_saddle": "C–H 1.63 Å", "log10_prefactor": 13.7}, {"step": "CCHCHCHCHC* → cyclo[CCCHCHCHCH]*", "times": "5", "rev-vdW-DF2": [0.08, 1.12, 2.1, 4.2, 5.6], "r²SCAN+rVV10": [0.1, 1.28, 0.4, 2.8, 4.4], "optB88-vdW": [0.04, 1.13, 2.0, 4.1, 5.6], "RPBE": [-0.34, 0.95, 4.0, 5.7, 6.9], "bonds_at_the_saddle": "C–C 1.90 Å", "log10_prefactor": 14.0}, {"step": "cyclo[CCCHCHCHCH]* + H* → cyclo[CCHCHCHCHCH]*", "times": "5", "rev-vdW-DF2": [-0.36, 0.6, 6.8, 8.0, 8.7], "r²SCAN+rVV10": [-0.41, 0.65, 6.3, 7.6, 8.4], "optB88-vdW": [-0.44, 0.57, 7.2, 8.3, 9.0], "RPBE": [-0.45, 0.5, 8.0, 8.9, 9.5], "bonds_at_the_saddle": "C–H 1.68 Å", "log10_prefactor": 13.3}, {"step": "cyclo[CCHCHCHCHCH]* + H* → C6H6*", "times": "10", "rev-vdW-DF2": [-0.13, 1.06, 3.0, 5.0, 6.4], "r²SCAN+rVV10": [-0.13, 1.11, 2.4, 4.5, 6.0], "optB88-vdW": [-0.23, 1.01, 3.5, 5.4, 6.7], "RPBE": [-0.58, 0.54, 8.5, 9.5, 10.2], "bonds_at_the_saddle": "C–H 1.72 Å", "log10_prefactor": 14.3}, {"step": "C6H6* → C6H6(g)", "times": "10", "rev-vdW-DF2": [0.65, 0.65, 9.1, 10.1, 10.8], "r²SCAN+rVV10": [0.69, 0.69, 8.6, 9.7, 10.4], "optB88-vdW": [0.73, 0.73, 8.2, 9.4, 10.1], "RPBE": [-0.22, 0.0, 13.0, 13.1, 13.1], "log10_prefactor": 15.7}, {"step": "Cl* + H* → HCl*", "times": "12", "rev-vdW-DF2": [1.24, 1.25, 0.2, 2.6, 4.3], "r²SCAN+rVV10": [1.26, 1.26, 0.0, 2.5, 4.2], "optB88-vdW": [1.28, 1.29, -0.3, 2.2, 4.0], "RPBE": [1.12, 1.13, 1.5, 3.7, 5.2], "bonds_at_the_saddle": "Cl–H 1.31 Å", "log10_prefactor": 13.6}, {"step": "HCl* → HCl(g)", "times": "12", "rev-vdW-DF2": [0.47, 0.47, 9.9, 10.6, 11.1], "r²SCAN+rVV10": [0.51, 0.51, 9.5, 10.3, 10.8], "optB88-vdW": [0.49, 0.49, 9.7, 10.5, 11.0], "RPBE": [0.07, 0.07, 13.0, 13.1, 13.1], "log10_prefactor": 14.8}, {"step": "Ti* → Ti(s)", "times": "5", "reaction_energy_eV": {"rev-vdW-DF2": -1.12, "r²SCAN+rVV10": -0.99, "optB88-vdW": -1.12, "RPBE": -1.08}}, {"step": "1/2 Ti(s) + Si* → 1/2 TiSi2(s)", "times": "10", "reaction_energy_eV": {"rev-vdW-DF2": -1.04, "r²SCAN+rVV10": -1.15, "optB88-vdW": -0.98, "RPBE": -1.05}}, {"step": "5/6 TiSi2(s) → 1/6 Ti5Si4(s) + Si*", "times": "6", "reaction_energy_eV": {"rev-vdW-DF2": 0.4, "r²SCAN+rVV10": 0.43, "optB88-vdW": 0.32, "RPBE": 0.41}}]}]}, "competing_reactions": {"fastest_steps_of_each_reactant_and_ligand": {"Ti(C6H6)2*": [{"step": "Ti(C6H6)2* → Ti(cyclo[CCHCHCHCHCH])(C6H6)* + H*", "values": "as above"}, {"step": "Ti(C6H6)2* → Ti(C6H6)2(g)", "rev-vdW-DF2": [1.03, 1.03, 6.4, 8.1, 9.3], "r²SCAN+rVV10": [1.09, 1.09, 5.7, 7.5, 8.8], "optB88-vdW": [1.11, 1.11, 5.5, 7.4, 8.7], "RPBE": [-0.09, 0.0, 13.0, 13.1, 13.1], "log10_prefactor": 17.1}, {"step": "Ti(C6H6)2* → Ti(C6H6)* + C6H6*", "note": "Its top is the highest of several saddles.", "rev-vdW-DF2": [-0.76, 0.58, 6.1, 7.2, 7.9], "r²SCAN+rVV10": [-0.77, 0.6, 6.0, 7.0, 7.8], "optB88-vdW": [-0.79, 0.55, 6.5, 7.5, 8.1], "RPBE": [-0.53, 1.05, 1.2, 3.1, 4.4], "bonds_at_the_saddle": "Ti–C 2.35 Å", "log10_prefactor": 12.3}], "Si2Cl6*": [{"step": "Si2Cl6* → SiCl2SiCl3* + Cl*", "values": "as above"}, {"step": "Si2Cl6* → 2 SiCl3*", "note": "Its top is the highest of several saddles.", "rev-vdW-DF2": [-2.28, 0.38, 8.9, 9.6, 10.1], "r²SCAN+rVV10": [-2.06, 0.68, 5.7, 7.0, 7.8], "optB88-vdW": [-2.16, 0.39, 8.8, 9.5, 10.0], "RPBE": [-1.8, 0.71, 5.4, 6.7, 7.6], "bonds_at_the_saddle": "Si–Si 2.74 Å", "log10_prefactor": 13.0}, {"step": "Si2Cl6* → Si2Cl6(g)", "rev-vdW-DF2": [0.99, 0.99, 7.4, 9.1, 10.2], "r²SCAN+rVV10": [0.99, 0.99, 7.5, 9.1, 10.2], "optB88-vdW": [1.11, 1.11, 6.2, 8.1, 9.3], "RPBE": [-0.55, 0.0, 13.0, 13.1, 13.1], "log10_prefactor": 17.8}], "H2*": [{"step": "H2* → H2(g)", "values": "as above"}, {"step": "H2* → 2 H*", "values": "as above"}], "C6H6*": [{"step": "C6H6* → C6H6(g)", "values": "as above"}, {"step": "C6H6* → cyclo[CCHCHCHCHCH]* + H*", "rev-vdW-DF2": [0.13, 1.19, 1.9, 3.8, 5.2], "r²SCAN+rVV10": [0.13, 1.24, 1.4, 3.4, 4.8], "optB88-vdW": [0.23, 1.24, 1.4, 3.4, 4.8], "RPBE": [0.58, 1.13, 2.6, 4.4, 5.7], "bonds_at_the_saddle": "C–H 1.72 Å", "log10_prefactor": 14.3}]}, "the_precursor_alone": {"about": "One dose and purge of the precursor on the clean face at 400 °C, in rev-vdW-DF2's simulation.", "gases_given_off_less_taken_up_per_nm2": {"H2(g)": 3.9, "Ti(C6H6)2(g)": -1.7, "C2H2(g)": 0.026, "C6H6(g)": 0.025}, "left_on_each_nm2": {"Ti(cyclo[CCHCHCHCHCH])*": 1.7, "CCHCHCHCC*": 1.3, "CCC*": 0.71, "Si*": 0.31}, "one_of_its_routes": "Ti(C6H6)2(g) → Ti(cyclo[CCHCHCHCHCH])* + CCHCHCHCC* + 2 H2(g)", "steps": [{"step": "Ti(C6H6)2(g) → Ti(C6H6)2*", "values": "as above"}, {"step": "Ti(C6H6)2* → Ti(cyclo[CCHCHCHCHCH])(C6H6)* + H*", "values": "as above"}, {"step": "Ti(cyclo[CCHCHCHCHCH])(C6H6)* → Ti(C6H6)* + cyclo[CCHCHCHCHCH]*", "values": "as above"}, {"step": "Ti(C6H6)* → Ti(cyclo[CCHCHCHCHCH])* + H*", "values": "as above"}, {"step": "cyclo[CCHCHCHCHCH]* → cyclo[CCCHCHCHCH]* + H*", "values": "as above"}, {"step": "cyclo[CCCHCHCHCH]* → CCHCHCHCHC*", "values": "as above"}, {"step": "CCHCHCHCHC* → CCHCHCHCC* + H*", "values": "as above"}, {"step": "2 H* → H2*", "times": "2", "values": "as above"}, {"step": "H2* → H2(g)", "times": "2", "values": "as above"}]}, "by_thermodynamics": {"about": "Each reactant's most favourable overall reaction by itself or with the film, whatever its rate, among the calculated solids and this network's gases, by rev-vdW-DF2's free energy at 300 °C.", "Ti(C6H6)2": {"reaction": "22 TiSi(s) + Ti(C6H6)2(g) → 11 TiSi2(s) + 12 TiC(s) + 6 H2(g)", "electronic energy, and free energy at 200, 300 and 400 °C with each gas at 1 bar, in eV": {"rev-vdW-DF2": [-7.41, -11.7, -12.28, -12.86], "r²SCAN+rVV10": [-7.01, -11.31, -11.89, -12.47], "optB88-vdW": [-7.1, -11.39, -11.97, -12.55], "RPBE": [-2.75, -7.04, -7.62, -8.2]}, "agreement": "The functionals agree on the sign at 300 °C, where they differ by up to 4.66 eV, or 43% of its mean size."}, "Si2Cl6": {"reaction": "5 TiSi(s) + Si2Cl6(g) → 7/2 TiSi2(s) + 3/2 TiCl4(g)", "electronic energy, and free energy at 200, 300 and 400 °C with each gas at 1 bar, in eV": {"rev-vdW-DF2": [-0.95, -1.47, -1.56, -1.65], "r²SCAN+rVV10": [-0.62, -1.13, -1.23, -1.32], "optB88-vdW": [-0.66, -1.17, -1.27, -1.36], "RPBE": [-1.03, -1.54, -1.64, -1.73]}, "agreement": "The functionals agree on the sign at 300 °C, where they differ by up to 0.41 eV, or 29% of its mean size."}, "H2": "none"}, "decomposition_in_the_gas": {"method": "Single points in Gaussian bases in our DFT code, on PBE0-D3(BJ) structures, for the single steps that a search with the learned potential OrbMol-v2 found likeliest. Saddles have transition-state theory's rates, and bonds that break without one a ceiling, from rejoining at every collision. The rates are for 10 Pa of the vapour in 100 Pa of N2, and are forward ones alone, so less is lost where the products rejoin. Surfaces, chains and routes of several steps aren't counted, and can be far faster. Against 5 measured rates of silanes' and aluminium alkyls' eliminations at high pressure, the rates were off by a mean factor of 18.1 in ωB97M-V, 19.8 in PBE0-D3(BJ) and 86.0 in r²SCAN-D4. As free-energy barriers, in ωB97M-V, 8 differences between them of over 0.2 eV (0.68 on average) were 29% off, and 100% had the right sign. So ωB97M-V missed our pass mark (tenfold, with differences under 50% off and 85% right in sign). No transition metal's rate was checked, nor the slowing at low pressure. These rates aren't in the simulation.", "Ti(C6H6)2": {"fastest_at_400_°C": "Ti(C6H6)2 → Ti(C6H6) + C6H6", "doubts": ["Some of these results are doubtful; see the notes after them."], "log10 of a ceiling on the calculated channels' forward rate per second at 200, 300 and 400 °C": {"ωB97M-V": [-10.7, -5.3, -1.5], "PBE0-D3(BJ)": [-13.1, -7.3, -3.2], "r²SCAN-D4": [-14.2, -8.2, -4.0], "ωB97M(2)": [-18.5, -11.7, -7.0], "CCSD(T)": [-18.9, -12.1, -7.3]}, "notes_on_the_results": {"doubts": ["The fastest channel, Ti(C6H6)2 → Ti(C6H6) + C6H6, needs a change of spin, so its real rate may be lower by many powers of ten.", "ωB97M-V's energy of Ti(C6H6)2 → Ti(C6H6) + C6H6 is 75 kJ/mol below CCSD(T)'s 360 (both electronic), so the main value is unsure.", "The energy of Ti(C6H6)2 → Ti(C6H6) + C6H6 by ωB97M(2) lies 39 kJ/mol outside the other functionals' 286 to 318 (all electronic). Either side may be wrong."]}}, "Si2Cl6": {"fastest_at_400_°C": "Si2Cl6 → SiCl4 + SiCl2", "log10 of the calculated channels' forward rate per second at 200, 300 and 400 °C": {"ωB97M-V": [-7.2, -3.5, -1.0], "PBE0-D3(BJ)": [-7.7, -3.9, -1.3], "r²SCAN-D4": [-7.7, -4.0, -1.3], "ωB97M(2)": [-8.3, -4.4, -1.7], "CCSD(T)": [-8.8, -4.8, -2.1]}}, "H2": {"fastest_at_400_°C": "H2 → 2 H", "log10 of a ceiling on the calculated channels' forward rate per second at 200, 300 and 400 °C": {"ωB97M-V": [-39.8, -31.6, -25.8], "PBE0-D3(BJ)": [-38.0, -30.1, -24.5], "r²SCAN-D4": [-39.4, -31.3, -25.6], "ωB97M(2)": [-39.8, -31.6, -25.8], "CCSD(T)": [-40.2, -31.9, -26.1]}}}}, "simulated_growth": {"about": "Simulated every 25 °C. Growth is the metal's atoms a nm² in the last cycle, and counts from 0.15. It's unlimited, as in chemical vapour deposition, if it's over 30 or if a dose of the precursor by itself still deposits over a quarter as much after 200 to 1,900 s of it, on the shared steps, which lack any traps or routes that this cycle's add. That deposit may then still be changing, by tenfold or more. What one reactant deposits otherwise is named at about that share, and etching is a net loss of the metal. Such rates assume an endless supply of gas. Self-limited growth needn't be saturated, since the cycle may clear the residues that stop a reactant by itself. A window is where growth is self-limited, the metal's share of the deposit is within 9 at.% of the film's, the precursor doesn't go on depositing with its residues, and no foreign solid is named. One is named only if it's favoured at the end of every dose (in unlimited growth, of the precursor's), among the elements and the incomplete set of compounds, nearly all binary, that were calculated. The face also has to hold over one atom a nm² of each of its foreign elements, even if only in whole ligands, so a solid may be favoured within a window too. Of several, the one that gains most for each of its atoms is named, though another may be more stable. All four functionals put every checked deposition from a halide, a carbonyl or RuO4 too far uphill, by about half of its enthalpy's mean size, so a lack of growth, or etching, may be false even where they agree.", "doubt": "At 400 to 425 °C in optB88-vdW the deposit's ratio of Si to Ti is over an eighth off 1, so some or all of it is another silicide or the metal, though it counts as TiSi. The precursor's carbon has no sink in the model's main runs, so any that stays shuts the face, and limits the growth by assumption. A lack of deposition by the precursor alone, or a window's upper end, is therefore no sign that it's stable. In the other limit, if its carbon can also become graphite with no barrier, which may be too easy, the precursor alone first goes on depositing at 425 °C in rev-vdW-DF2. Only bare C atoms and chains become graphite, so any other fragments can jam the face, and delay that by over 100 K. In rev-vdW-DF2 at 325 °C a dose converts or removes nearly all of the main solid in the one layer within reach, so with a deeper reach it might go on.", "rev-vdW-DF2": {"outcomes": {"50 to 125 °C": "no growth of TiSi, with solid TiC favoured", "150 to 200 °C": "no growth of TiSi, with solid SiC favoured", "225 to 275 °C": "no growth of TiSi, with solid TiC favoured", "300 °C": "no growth of TiSi, with solid C favoured", "325 °C": "no growth of TiSi, with solid TiC favoured; a dose converts or removes nearly all of the main solid within reach, so the amounts may depend on that assumed depth", "350 to 375 °C": "no growth of TiSi, with solid TiC favoured", "400 to 425 °C": "self-limited growth, with solid TiC favoured", "450 to 500 °C": "etching, with solid TiC favoured", "525 °C": "etching, with solid TiC favoured; a dose converts or removes nearly all of the main solid within reach, so the amounts may depend on that assumed depth", "550 to 600 °C": "etching, with solid C favoured; a dose converts or removes nearly all of the main solid within reach, so the amounts may depend on that assumed depth", "625 to 650 °C": "etching; a dose converts or removes nearly all of the main solid within reach, so the amounts may depend on that assumed depth"}, "°C": [100, 150, 200, 250, 300, 350, 400], "Ti in a cycle": [0, 0, 0, 0, 0, 0.015, 0.19], "Si in a cycle": [0, 0, 0, 0, 0.0056, 0.015, 0.16], "Ti from the precursor alone, with no sink for its carbon": [0, 0, 0, 0, 0, 0, 0.015], "Ti from the precursor alone, if its residues can form solids, and its carbon graphite, with no barrier": [0, 0, 0, 0, 0, 0, 0.042], "still_changing_in_the_last_cycle": "150 and 300 °C", "C left in broken ligands by its first dose": [21, 21, 21, 21, 21, 21, 20], "at_375_°C_where_the_cycles_give_no_growth": {"left_on_each_nm2": {"Ti(cyclo[CCHCHCHCHCH])*": 2.8, "Cl*": 0.38, "CCC*": 0.17, "Si*": 0.14}, "most_limiting_step": "Ti(cyclo[CCHCHCHCHCH])* → Ti* + cyclo[CCHCHCHCHCH]*, in the dose and purge of Si2Cl6. Its barrier on the bare face is 2.17 eV. Made ten times faster both ways, it raises the growth a few cycles later from 0.058 to 0.34, the most of 39 tried that pile up no residue. Over the last 20 of 200 more cycles the mean growth is 0.34 with that haste, and 0.058 without. It makes a bare adatom, which real growth may not need."}}, "r²SCAN+rVV10": {"outcomes": {"50 to 350 °C": "no growth of TiSi, with solid SiC favoured", "375 °C": "self-limited growth, off the film's composition, with solid SiC favoured", "400 to 425 °C": "self-limited growth, with solid TiC favoured", "450 to 475 °C": "self-limited growth", "500 °C": "no growth of TiSi", "525 to 550 °C": "etching", "575 to 650 °C": "etching; a dose converts or removes nearly all of the main solid within reach, so the amounts may depend on that assumed depth"}, "°C": [100, 150, 200, 250, 300, 350, 400], "Ti in a cycle": [0, 0, 0, 0, 0, 0.046, 0.51], "Si in a cycle": [0, 0.0086, 0.037, 0.011, 0, 0.084, 0.52], "Ti from the precursor alone, with no sink for its carbon": [0, 0, 0, 0, 0, 0, 0.018], "Ti from the precursor alone, if its residues can form solids, and its carbon graphite, with no barrier": [0, 0, 0, 0, 0, 0, 0.06], "still_changing_in_the_last_cycle": "175 to 300 °C", "C left in broken ligands by its first dose": [16, 21, 21, 21, 21, 21, 20], "at_350_°C_where_the_cycles_give_no_growth": {"left_on_each_nm2": {"Si*": 14, "Ti(cyclo[CCHCHCHCHCH])*": 2.9}, "most_limiting_step": "Ti(C6H6)* → Ti* + C6H6*, in the dose and purge of H2. Its barrier on the bare face is 1.74 eV. Made ten times faster both ways, it raises the growth a few cycles later from 0.046 to 0.29, the most of 37 tried that pile up no residue. Over the last 20 of 200 more cycles the mean growth is 0.29 with that haste, and 0.046 without. It makes a bare adatom, which real growth may not need."}}, "optB88-vdW": {"outcomes": {"50 to 75 °C": "no growth of TiSi, with solid SiC favoured", "100 to 175 °C": "no growth of TiSi, with solid TiC favoured", "200 °C": "no growth of TiSi, with solid SiC favoured", "225 to 300 °C": "no growth of TiSi, with solid TiC favoured", "325 to 375 °C": "self-limited growth, with solid TiC favoured", "400 to 425 °C": "self-limited growth", "450 to 475 °C": "etching, with solid TiC favoured", "500 to 550 °C": "etching, with solid C favoured; a dose converts or removes nearly all of the main solid within reach, so the amounts may depend on that assumed depth", "575 to 650 °C": "etching; a dose converts or removes nearly all of the main solid within reach, so the amounts may depend on that assumed depth"}, "°C": [100, 150, 200, 250, 300, 350, 400], "Ti in a cycle": [0, 0, 0, 0, 0.045, 0.57, 1.0], "Si in a cycle": [0, 0, 0, 0, 0.043, 0.49, 0.79], "Ti from the precursor alone, with no sink for its carbon": [0, 0, 0, 0, 0, 0.02, 0], "Ti from the precursor alone, if its residues can form solids, and its carbon graphite, with no barrier": [0, 0, 0, 0, 0, 0.062, 0.97], "C left in broken ligands by its first dose": [20, 21, 21, 21, 20, 20, 20], "at_300_°C_where_the_cycles_give_no_growth": {"left_on_each_nm2": {"Cl*": 3.7, "Ti(cyclo[CCHCHCHCHCH])*": 2.9, "Si*": 0.17}, "most_limiting_step": "Ti(C6H6)* → Ti* + C6H6*, in the dose and purge of H2. Its barrier on the bare face is 1.64 eV. Made ten times faster both ways, it raises the growth a few cycles later from 0.045 to 0.31, the most of 36 tried that pile up no residue. Over the last 20 of 200 more cycles the mean growth is 0.31 with that haste, and 0.045 without. It makes a bare adatom, which real growth may not need."}}, "RPBE": {"outcomes": {"50 to 650 °C": "no growth of TiSi"}, "°C": [100, 150, 200, 250, 300, 350, 400], "Ti in a cycle": [0, 0, 0, 0, 0, 0, 0], "Si in a cycle": [0, 0, 0, 0, 0, 0, 0], "Ti from the precursor alone, with no sink for its carbon": [0, 0, 0, 0, 0, 0, 0], "Ti from the precursor alone, if its residues can form solids, and its carbon graphite, with no barrier": [0, 0, 0, 0, 0, 0, 0], "C left in broken ligands by its first dose": [0, 0, 0, 0, 0, 0, 0], "at_400_°C_where_the_cycles_give_no_growth": {"left_on_each_nm2": {"Si*": 0.27}, "most_limiting_step": "Ti(C6H6)2* → Ti(C6H6)* + C6H6*, in the dose and purge of Ti(C6H6)2. Its barrier on the bare face is 1.05 eV. Made ten times faster both ways, it raises the growth a few cycles later from -1.8e-08 to 4.9e-08, the most of 34 tried that pile up no residue. Over the last 20 of 200 more cycles the mean growth is 5e-08 with that haste, and -1.7e-08 without."}}, "rev-vdW-DF2, if every adsorbate crowds every other": {"50 to 100 °C": "no growth of TiSi, with solid C favoured", "125 to 375 °C": "no growth of TiSi, with solid TiC favoured", "400 to 450 °C": "self-limited growth, off the film's composition, with solid TiC favoured", "475 to 550 °C": "self-limited growth, with solid TiC favoured", "575 °C": "self-limited growth, with solid TiC favoured; a dose converts or removes nearly all of the main solid within reach, so the amounts may depend on that assumed depth", "600 to 650 °C": "self-limited growth, off the film's composition"}, "rev-vdW-DF2, if a metal atom can join or leave the film with one halogen, as at a kink": {"50 to 125 °C": "no growth of TiSi, with solid TiC favoured", "150 to 250 °C": "no growth of TiSi, with solid SiC favoured", "275 to 300 °C": "no growth of TiSi, with solid C favoured", "325 °C": "no growth of TiSi, with solid TiC favoured", "350 to 375 °C": "etching, with solid TiC favoured", "400 to 575 °C": "etching, with solid C favoured", "600 °C": "etching, with solid C favoured; a dose converts or removes nearly all of the main solid within reach, so the amounts may depend on that assumed depth", "625 to 650 °C": "etching; a dose converts or removes nearly all of the main solid within reach, so the amounts may depend on that assumed depth"}}, "one_simulated_cycle": {"about": "Cycle 21 of rev-vdW-DF2's simulation at 400 °C, on each nm². Only the largest amounts are given.", "doses": [{"dose": "Ti(C6H6)2", "gases_given_off_less_taken_up": {"H2(g)": 0.72, "Ti(C6H6)2(g)": -0.25, "C2H2(g)": 0.0094}, "left_after_its_purge": {"Ti(cyclo[CCHCHCHCHCH])*": 2.5, "CCC*": 0.62, "CCHCHCHCC*": 0.15, "Si*": 0.11, "Cl*": 0.059}, "change_in_solids": {"TiSi(s)": -0.13, "Ti5Si4(s)": 0.033}}, {"dose": "Si2Cl6", "gases_given_off_less_taken_up": {"SiCl2(g)": 4.8, "Si2Cl6(g)": -2.5, "HCl(g)": 0.31, "TiCl4(g)": 0.061, "SiHCl3(g)": 0.048}, "left_after_its_purge": {"Cl*": 4.8, "Ti(cyclo[CCHCHCHCHCH])*": 2.5, "CCC*": 0.76, "CCHCHCHCC*": 0.16}, "change_in_solids": {"TiSi(s)": 1.2, "Ti5Si4(s)": -0.24}}, {"dose": "H2", "gases_given_off_less_taken_up": {"HCl(g)": 4.7, "H2(g)": -3.5, "C6H6(g)": 0.45, "CH4(g)": 0.16, "C2H4(g)": 0.053, "C2H2(g)": 0.011}, "left_after_its_purge": {"Ti(cyclo[CCHCHCHCHCH])*": 2.3, "CCC*": 0.34, "Si*": 0.11, "Cl*": 0.059}, "change_in_solids": {"TiSi(s)": -1.0, "Ti5Si4(s)": 0.23}}]}, "simulated_window_up_to_400_°C": {"rev-vdW-DF2": "none", "r²SCAN+rVV10": "none", "optB88-vdW": "400 °C", "RPBE": "none", "agreement": "The functionals disagree on whether there is one.", "rev-vdW-DF2, if every adsorbate crowds every other": "none", "rev-vdW-DF2, if a metal atom can join or leave the film with one halogen, as at a kink": "none", "what the precursor's own deposition leaves of each window if its carbon can also become graphite with no barrier": {"optB88-vdW": "none"}, "self-limited growth, without the window's other conditions": {"rev-vdW-DF2": "400 °C", "r²SCAN+rVV10": "375 to 400 °C", "optB88-vdW": "325 to 400 °C", "RPBE": "none"}}}